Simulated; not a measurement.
{"formula": "FeCo7", "space_group": "Fmmm", "property": "plasma frequency and Fermi velocity", "method": {"name": "r²SCAN", "program": "The DFT code and BoltzTraP2 26.3.1", "known_error": "In our tests on 28 metals, its plasma frequencies missed the measured ones by 13% in the median and were mostly too high, most of all in the magnets Fe and FeSn, at 1.7 and 2.6 times the measured."}, "notes": ["BoltzTraP2 interpolated the bands from 2987 irreducible k-points. The sums over the Fermi surface are at 300 K, without spin–orbit coupling. The plasma frequency is Drude's, unscreened. All electrons are taken to have one mean free path λ, which isn't calculated. Correlations that make electrons heavier are left out.", "These are the figures of the magnetic order that is given, and can change much with that order.", "The remaining notes are on the crystal's structure and ground state.", "r²SCAN puts the magnetic metals Cr, Fe and Co too low in energy beside many of their compounds, so one that has been made can seem unstable, most of all where that element is among its competing phases.", "r²SCAN can give a metal moments that are too large, or that the real one lacks, and can choose the wrong order."], "structure": {"cell": {"a": 4.98, "b": 7.047, "c": 9.985}, "sites": [["Fe", "4a", 0, 0, 0], ["Co", "4b", 0, 0, 0.5], ["Co", "8i", 0, 0, 0.2525], ["Co", "16j", 0.25, 0.25, 0.1266]], "relaxed_in": "r²SCAN", "starting_structure": "a calculated one from the Alexandria database"}, "values": {"plasma_frequency_eV": 6.81, "rms_fermi_velocity_1e5_m_per_s": 5.74, "resistivity_times_mean_free_path_1e-16_ohm_m2": 7.86, "lowest_plasma_frequency_eV": 6.64, "highest_plasma_frequency_eV": 7.04, "resistivity_times_mean_free_path_along_best_axis_1e-16_ohm_m2": 7.06, "resistivity_times_mean_free_path_along_worst_axis_1e-16_ohm_m2": 8.79, "spin_polarisation_of_current_percent": 62}, "ground_state": {"method": "r²SCAN", "program": "dft", "energy_above_hull_meV_per_atom": 48, "magnetic_order": "ferromagnetic"}, "notes_on_the_results": {"notes": ["The plasma frequency is 7.04 eV along b, 6.75 along a and 6.64 along c, with a root mean square of 6.81.", "The resistivity times λ is 7.06 × 10⁻¹⁶ Ω m² along b, 7.90 along a and 8.79 along c, with a harmonic mean of 7.86.", "The mean plasma frequency is 6.12 eV for the majority spin and 2.98 eV for the minority spin, which add in squares. In these sums the two spins have 0.13 and 0.46 states per eV and atom, with root-mean-square velocities of 11.1 and 2.84 × 10⁵ m/s. With one relaxation time, the current's spin polarisation is 62%, in favour of the majority spin."]}, "run_times": {"this_property": ["r²SCAN single point with band energies, 15 runs (8 atoms, 1,024 k-points, spin-polarised): from 20 s (bands at 177 k-points) to 29 s (bands at 427 k-points) on 16 vCPUs (AMD EPYC), summing to 6.2 min.", "BoltzTraP2, band interpolation and Boltzmann transport, 4 runs (8 atoms, 14 bands): from 22 s (450 irreducible k-points) to 92 s (2,987 irreducible k-points) on 4 vCPUs (AMD EPYC), summing to 3.0 min.", "Together these used 1.9 vCPU-hours."]}}